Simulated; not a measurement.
{"formula": "Li8SnO6", "space_group": "R-3", "property": "spin–orbit splittings at the band edges", "method": {"name": "r²SCAN with spin–orbit coupling", "program": "dft", "known_error": "In our tests on 11 semiconductors with no atom heavier than tellurium, r²SCAN's split-off energies were typically 5% under the measured ones (in Carrier and Wei, arXiv:cond-mat/0403409), while its gaps are usually too narrow, and its spin splittings have had only one test against measurement (Sakano et al., arXiv:1205.3005)."}, "notes": ["The bands, and so the gap, were made self-consistent with spin–orbit coupling, with no atom moved.", "The crystal has an inversion, which with time reversal keeps every level twofold, so no band's spins are split.", "Coordinates of k are in the reciprocal axes of the conventional cell.", "The remaining notes are on the crystal's structure and ground state.", "The gap in r²SCAN is typically 20 to 30% too narrow, by our tests."], "structure": {"cell": {"a": 5.44, "c": 15.24}, "sites": [["Li", "6c", 0, 0, 0.3449], ["Li", "18f", -0.0195, 0.3552, 0.1205], ["Sn", "3a", 0, 0, 0], ["O", "18f", -0.0125, 0.3039, 0.9188]], "relaxed_in": "r²SCAN", "starting_structure": "a measured one from the Crystallography Open Database"}, "values": {"r²SCAN_gap_without_the_coupling_eV": 4.88, "r²SCAN_gap_with_the_coupling_eV": 4.88, "valence_top_at": "near k = (0.19, −0.1, 0.65)", "conduction_bottom_at": "Γ", "valence_spin_splitting_meV": 0, "valence_spin_splitting_coefficient_α_eV_Å": 0, "conduction_spin_splitting_meV": 0, "conduction_spin_splitting_coefficient_α_eV_Å": 0}, "ground_state": {"method": "r²SCAN", "program": "dft", "energy_above_hull_meV_per_atom": 0, "magnetic_order": "none"}, "notes_on_the_results": {"notes": ["Without the coupling, neither edge is a threefold level that lies clear of the other bands, so no split-off energy is given."]}, "run_times": {"this_property": ["r²SCAN+SOC single point with band energies (15 atoms, 81 k-points, with a search for the band edges over many further k-points): 5 s on 16 vCPUs (AMD EPYC)."]}}